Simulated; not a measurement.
{"formula": "CaFe2O4", "space_group": "Cmcm", "property": "altermagnetism and spin splitting", "method": {"name": "r²SCAN+U (U = 2.5 eV on Fe)", "program": "dft", "known_error": "Its classing of a given order agreed with a second analysis for all 137 antiferromagnets in our tests, so it is as sure as the calculated order and structure."}, "notes": ["The remaining notes are on the crystal's structure and ground state.", "In our tests on oxides, the gap in r²SCAN with a U missed measured ones by 0.5 eV on average, and was about as often too wide as too narrow.", "r²SCAN+U can choose the wrong magnetic order, or give one to a crystal that really has none."], "caution": "The crystal's structure or ground state is in some doubt; see the notes after the results.", "values": {"is_altermagnet": false, "largest_spin_moment_within_a_sphere_μB": 3.88, "best_other_order_less_best_altermagnet_meV_per_magnetic_atom": -59}, "measured": ["Measured on CaFe2O4 (Pnma): ordered moment 4 μB (for Fe, 4.2 K)."], "structure": {"cell": {"a": 3.035, "b": 9.882, "c": 10.001}, "sites": [["Ca", "4c", 0, 0.1116, 0.25], ["Fe", "8f", 0, 0.3653, 0.0719], ["O", "4a", 0, 0, 0], ["O", "4c", 0, 0.439, 0.25], ["O", "8f", 0, 0.2678, 0.6075]], "relaxed_in": "r²SCAN+U (U = 2.5 eV on Fe)", "starting_structure": "a calculated one from the Materials Project"}, "ground_state": {"method": "r²SCAN+U", "program": "dft", "energy_above_hull_meV_per_atom": 21, "magnetic_order": "antiferromagnetic"}, "notes_on_the_results": {"notes": ["In the calculated order, spins are opposed in 2/3 of the Fe–Fe pairs at 3.03 Å and in half at 3.09 Å. The real crystal's pattern can be another.", "It isn't an altermagnet, since a translation takes one spin's atoms to the other's, which makes the two spins' bands the same at every k-point. Of the orders that were searched, the best altermagnet lies 59 meV per Fe higher. That compares the best order of each sort on the structure and k-points of the search's rougher runs, and so leaves out what each gains by relaxing.", "The remaining notes are on the crystal's structure and ground state.", "The crystal lies 21 meV per atom above another structure of this formula, one from the Materials Project in space group Pnma.", "In its magnetic order, a distortion shifts atoms by up to 0.02 Å, which is averaged out in the structure that is given."]}}